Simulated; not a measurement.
{"formula": "NbO2F", "space_group": "P-1", "property": "spin–orbit splittings at the band edges", "method": {"name": "r²SCAN with spin–orbit coupling", "program": "dft", "known_error": "In our tests on 11 semiconductors with no atom heavier than tellurium, r²SCAN's split-off energies were typically 5% under the measured ones (in Carrier and Wei, arXiv:cond-mat/0403409), while its gaps are usually too narrow, and its spin splittings have had only one test against measurement (Sakano et al., arXiv:1205.3005)."}, "notes": ["The bands, and so the gap, were made self-consistent with spin–orbit coupling, with no atom moved.", "The crystal has an inversion, which with time reversal keeps every level twofold, so no band's spins are split.", "The remaining notes are on the crystal's structure and ground state.", "The gap in r²SCAN is typically 20 to 30% too narrow, by our tests."], "values": {"r²SCAN_gap_without_the_coupling_eV": 1.84, "r²SCAN_gap_with_the_coupling_eV": 1.83, "valence_top_at": "Γ", "conduction_bottom_at": "Γ", "valence_spin_splitting_meV": 0, "valence_spin_splitting_coefficient_α_eV_Å": 0, "conduction_spin_splitting_meV": 0, "conduction_spin_splitting_coefficient_α_eV_Å": 0}, "measured": ["Measured on NbO2F (alloy, Pm-3m): band gap 3.2 eV.", "Measured on NbO2F (alloy, Pm-3m): band gap 3.1 eV (diffuse reflectance).", "Measured on NbO2F (ReO3 type, Pm-3m): optical gap 3.1 eV (diffuse reflectance)."], "structure": {"cell": {"a": 5.472, "b": 5.577, "c": 13.614, "alpha": 87.02, "beta": 88.96, "gamma": 61.5}, "sites": [["Nb", "2i", 0.1235, 0.2064, 0.917], ["Nb", "2i", 0.1787, 0.1608, 0.4166], ["Nb", "2i", 0.4712, 0.5158, 0.7508], ["O", "1a", 0, 0, 0], ["O", "1b", 0, 0, 0.5], ["O", "1c", 0, 0.5, 0], ["O", "1f", 0.5, 0, 0.5], ["O", "2i", 0.1613, 0.6618, 0.1702], ["O", "2i", 0.1624, 0.6752, 0.6692], ["O", "2i", 0.324, 0.345, 0.3353], ["O", "2i", 0.3624, 0.3035, 0.8315], ["F", "1d", 0.5, 0, 0], ["F", "1g", 0, 0.5, 0.5], ["F", "2i", 0.3409, 0.8287, 0.336], ["F", "2i", 0.3336, 0.8254, 0.8371]], "relaxed_in": "r²SCAN", "starting_structure": "a calculated one from the Materials Project"}, "ground_state": {"method": "r²SCAN", "program": "dft", "energy_above_hull_meV_per_atom": 95, "magnetic_order": "none"}, "notes_on_the_results": {"notes": ["Without the coupling, neither edge is a threefold level that lies clear of the other bands, so no split-off energy is given.", "The remaining notes are on the crystal's structure and ground state.", "The crystal lies 95 meV per atom above another structure of this formula, one from our own calculations in space group P3_121."]}, "run_times": {"this_property": ["r²SCAN+SOC single point with band energies (24 atoms, 32 k-points, with a search for the band edges over many further k-points): 26 s on 16 vCPUs (Intel Xeon)."]}}